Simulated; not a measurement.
{"material": "amorphous SiO₂/largely crystalline HfO₂ with an oxide layer of 75% Tm and 25% In", "family": "dipole layers between amorphous silica and largely crystalline hafnia", "design": {"dopant": "Tm", "codopant": "In", "share": 25}, "added_cations_1e14_per_cm2": {"In": 1.81, "Tm": 5.44}, "method": "Learned potentials made this structure. NEP89 quenched the two films, and PET-MAD relaxed them, and then, with every mass set to 25 u, melted the middle of the stack at 5000 K, held it at 3200 K for 4.5 ps, cooled it to 1400 K in 9 ps and then to 100 K, and relaxed it. r²SCAN in our DFT code at 500 eV (PAW, Γ point, dipole correction) then relaxed it for up to 12 steps, towards 0.12 eV/Å. Atoms tagged 0 stayed where the potentials put them, and those tagged 2 moved as one body. The undoped stacks' and crystalline oxides' values were calculated beforehand in our DFT code, with the same PAW files. A threshold shift is the vacuum step of a blank, which is the same stack with a layer of HfO₂, less this stack's. The learned potential is poor for open 4f shells, so it melted Lu in place of Tm, and only the DFT relaxation tells the two apart. There Tm is trivalent, with its 4f electrons held in the core, so their levels are left out of the gap.", "check_against_measurements": "This method missed its check: for six elements, differences between mean shifts were 0.32 V off, where 0.25 was allowed and predicting no change gives 0.44. That supports a large change's direction, and not its size. The other quantities are unchecked. No measured shift was compared for In. No measured shift was compared for Tm.", "limits": "There is no silicon channel, gate metal or fixed charge, and the layer was put at the interface by hand. The potentials have no explicit long-range electrostatics. PET-MAD's energies favour large dipoles more than r²SCAN's do, so it probably exaggerates differences between layers. The slab's free faces can set its gap. The melt's height is fixed by an assumed volume for each oxide, which the added thickness mostly repeats.", "note": "This is one small glass. Its step scatters from glass to glass by 0.6 to 1.2 V, depending on the layer, so only the mean of many is a prediction. A state's shares are as our DFT code divides it among the atoms, and another division would give other shares.", "caution": "Some of these results are doubtful; see the notes after them.", "zero_of_the_shifts": "The blank only adds HfO₂ to HfO₂, which should shift nothing, yet its vacuum step lies 0.26 ± 0.05 V from that of the stack with no layer, for an unknown cause. So the zero of these shifts is unsure by about that much, and those from the blank were mostly more negative than the measured ones. This layer's mean shift is negative from the blank and positive from the stack with no layer, so the calculation doesn't show which way it moves a threshold.", "threshold_shift_of_all_cells_V": {"mean": -0.171, "standard_error": 0.075, "cells": 128, "mean_from_the_stack_with_no_layer": 0.094}, "r2SCAN": {"vacuum_step_hafnia_less_silica_eV": -1.693, "slab_gap_eV": 3.833, "highest_filled_state_shares": {"O": 0.95, "Si": 0.01, "Hf": 0.03, "Tm": 0.01, "In": 0.0}, "lowest_empty_state_shares": {"O": 0.57, "Si": 0.05, "Hf": 0.04, "Tm": 0.06, "In": 0.28}, "threshold_shift_V": 0.192, "largest_force_left_eV_per_angstrom": 0.105, "dopants": {"In": {"effective_coordination_number": 4.84, "oxygen_bond_angstrom": 2.143, "share_of_its_oxygens_on_Si": 0.73, "share_of_its_oxygens_on_Hf": 0.36}, "Tm": {"effective_coordination_number": 5.67, "oxygen_bond_angstrom": 2.241, "share_of_its_oxygens_on_Si": 0.44, "share_of_its_oxygens_on_Hf": 0.56}}, "Si_O_Si_bridges": 39, "oxygens_on_one_Si": 18, "O_O_bonds": 0}, "structure_from_the_learned_potentials": {"cell_angstrom": [10.5, 10.5, 29.0], "elements": "O Si O O O O Si O O O Si O O O Si O O Si O Si O Si O O O Si O Si Si O Si Si O O O O Si O O O O O Si O O O O O Si Si Si Si O O O O O O O O Si O O Si Si Si O O Si O Si O O Hf O Hf Hf Hf Hf O Hf O Hf Hf O O Hf O Hf O Hf O Hf O O Hf O O O Hf O Hf O O O O O O O O O O Hf O O O O O O O O O O O Hf Hf Hf O Hf O O Hf O O O O Hf O Hf O Hf O O O Tm Tm O O Tm O Tm O In O Tm O O In Tm O O O O O", "tags": "01010000100110100100010101110100001000111101111011010101101111101001001111221122122112121211222211111221222112212122211112221221111212111222212111111111111111111111", "positions_angstrom": [[2.121, 7.28, 5.151], [6.446, 8.27, 9.818], [10.264, 1.556, 7.886], [1.33, 3.28, 15.232], [2.691, 8.242, 7.64], [8.355, 8.876, 6.705], [4.831, 10.38, 6.035], [0.05, 10.174, 5.925], [7.895, 6.164, 16.109], [6.27, 8.581, 8.273], [0.687, 0.964, 6.662], [1.631, 9.523, 10.629], [1.132, 3.11, 10.047], [10.127, 7.461, 5.522], [1.52, 7.994, 11.116], [0.096, 8.623, 7.938], [5.405, 4.219, 6.301], [6.119, 5.462, 9.976], [1.073, 3.748, 7.491], [0.381, 2.865, 8.645], [3.674, 9.359, 5.456], [8.326, 3.064, 10.216], [3.021, 3.514, 5.628], [7.481, 9.299, 10.537], [0.8, 4.905, 5.167], [8.134, 5.322, 14.703], [9.593, 4.391, 14.765], [3.304, 8.253, 16.597], [0.868, 6.426, 5.735], [7.057, 4.134, 10.234], [1.425, 3.586, 5.915], [3.498, 0.993, 8.257], [4.831, 1.484, 5.56], [4.603, 10.494, 7.627], [5.008, 5.775, 11.16], [6.742, 6.724, 6.544], [9.913, 8.779, 6.476], [4.023, 2.496, 7.859], [3.164, 0.931, 9.839], [8.273, 6.393, 13.53], [8.734, 0.016, 12.368], [0.915, 3.904, 12.699], [6.857, 8.356, 6.787], [4.959, 8.289, 10.468], [2.842, 7.362, 11.856], [9.333, 3.463, 9.017], [7.1, 6.783, 10.021], [1.055, 6.288, 7.353], [4.499, 7.272, 11.689], [0.708, 4.41, 14.233], [1.317, 7.613, 8.243], [9.926, 10.063, 15.743], [0.813, 2.128, 5.512], [0.365, 7.873, 12.258], [2.126, 0.716, 7.405], [2.499, 7.016, 17.35], [1.147, 1.366, 11.76], [6.137, 9.443, 5.791], [7.733, 1.526, 10.22], [1.298, 7.138, 9.774], [2.344, 0.392, 11.173], [9.354, 2.994, 11.522], [5.07, 7.879, 13.032], [5.452, 5.758, 6.914], [7.555, 0.284, 11.273], [3.242, 7.932, 6.123], [4.287, 6.706, 6.307], [6.277, 0.488, 12.218], [4.372, 2.923, 6.316], [5.309, 5.519, 8.521], [0.494, 2.836, 11.549], [7.076, 9.211, 14.342], [4.444, 1.705, 16.845], [7.963, 5.746, 18.347], [2.662, 3.365, 21.828], [4.413, 4.779, 22.314], [2.728, 2.871, 16.696], [7.869, 0.219, 18.253], [4.412, 10.026, 22.327], [6.167, 5.891, 22.034], [6.164, 8.284, 19.688], [9.661, 3.361, 21.832], [0.912, 4.776, 22.314], [2.765, 8.384, 19.7], [5.612, 1.422, 14.541], [2.662, 0.639, 22.031], [9.716, 8.138, 19.777], [4.411, 8.652, 23.799], [0.687, 0.65, 18.633], [7.909, 3.404, 23.787], [4.584, 0.575, 18.56], [9.506, 4.392, 17.94], [9.663, 2.11, 23.416], [2.662, 8.613, 21.844], [4.409, 3.407, 23.785], [0.914, 10.025, 22.327], [6.264, 4.345, 17.976], [7.913, 7.093, 20.012], [0.842, 2.0, 20.24], [9.828, 3.289, 19.698], [4.443, 9.728, 20.188], [7.914, 4.777, 22.317], [0.912, 6.211, 23.845], [1.091, 7.232, 19.779], [4.413, 0.968, 23.844], [6.16, 3.367, 21.83], [6.16, 8.614, 21.844], [0.895, 4.56, 20.093], [7.932, 4.288, 20.087], [0.913, 0.967, 23.846], [0.915, 3.405, 23.785], [7.663, 9.766, 20.135], [2.663, 7.358, 23.423], [2.745, 4.296, 18.147], [7.918, 6.211, 23.848], [9.662, 0.634, 22.036], [6.165, 0.639, 22.034], [4.376, 7.192, 19.557], [6.455, 7.054, 18.01], [7.588, 1.907, 16.397], [4.363, 2.028, 20.02], [9.664, 5.889, 22.03], [9.661, 8.61, 21.842], [4.413, 6.212, 23.843], [5.983, 3.322, 19.747], [7.911, 10.024, 22.329], [6.163, 2.115, 23.414], [9.628, 6.935, 18.136], [2.598, 3.042, 19.812], [9.254, 1.693, 18.584], [4.203, 4.147, 16.052], [2.664, 2.115, 23.413], [6.447, 1.554, 18.877], [2.661, 5.891, 22.029], [2.653, 1.374, 18.446], [6.109, 9.607, 17.984], [5.873, 2.89, 15.828], [7.913, 0.966, 23.849], [9.664, 7.357, 23.423], [0.913, 8.652, 23.799], [6.164, 7.36, 23.425], [1.224, 9.808, 20.129], [7.908, 8.651, 23.801], [10.121, 8.829, 14.676], [7.623, 0.798, 14.201], [0.922, 5.766, 18.22], [0.828, 2.632, 17.664], [4.396, 4.519, 20.169], [9.652, 2.734, 16.357], [0.658, 10.389, 16.717], [4.532, 5.754, 17.728], [9.657, 0.984, 14.974], [6.824, 8.117, 16.145], [1.291, 5.847, 14.57], [4.895, 9.982, 13.483], [7.034, 4.132, 14.685], [2.758, 8.835, 15.182], [1.397, 7.791, 14.108], [8.738, 8.364, 13.003], [4.74, 7.565, 16.271], [3.294, 9.357, 17.838], [3.27, 0.034, 12.402], [9.657, 9.73, 18.694], [8.459, 9.719, 16.488]]}, "structure_after_r2SCAN": {"cell_angstrom": [10.5, 10.5, 29.0], "elements": "O Si O O O O Si O O O Si O O O Si O O Si O Si O Si O O O Si O Si Si O Si Si O O O O Si O O O O O Si O O O O O Si Si Si Si O O O O O O O O Si O O Si Si Si O O Si O Si O O Hf O Hf Hf Hf Hf O Hf O Hf Hf O O Hf O Hf O Hf O Hf O O Hf O O O Hf O Hf O O O O O O O O O O Hf O O O O O O O O O O O Hf Hf Hf O Hf O O Hf O O O O Hf O Hf O Hf O O O Tm Tm O O Tm O Tm O In O Tm O O In Tm O O O O O", "tags": "01010000100110100100010101110100001000111101111011010101101111101001001111221122122112121211222211111221222112212122211112221221111212111222212111111111111111111111", "positions_angstrom": [[2.121, 7.28, 5.151], [6.6, 8.239, 9.786], [10.264, 1.556, 7.886], [1.823, 3.259, 15.1], [2.691, 8.242, 7.64], [8.355, 8.876, 6.705], [4.831, 10.38, 6.035], [0.05, 10.174, 5.925], [8.39, 6.116, 16.018], [6.27, 8.581, 8.273], [0.687, 0.964, 6.662], [1.81, 9.485, 10.634], [1.219, 3.017, 10.0], [10.127, 7.461, 5.522], [1.718, 7.947, 11.071], [0.096, 8.623, 7.938], [5.405, 4.219, 6.301], [6.209, 5.426, 9.934], [1.073, 3.748, 7.491], [0.381, 2.865, 8.645], [3.674, 9.359, 5.456], [8.433, 3.055, 10.257], [3.021, 3.514, 5.628], [7.704, 9.251, 10.41], [0.8, 4.905, 5.167], [8.61, 5.262, 14.62], [10.084, 4.393, 14.721], [3.788, 8.179, 16.491], [0.868, 6.426, 5.735], [7.136, 4.095, 10.236], [1.425, 3.586, 5.915], [3.498, 0.993, 8.257], [4.831, 1.484, 5.56], [4.603, 10.494, 7.627], [5.16, 5.746, 11.161], [6.742, 6.724, 6.544], [9.913, 8.779, 6.476], [4.023, 2.496, 7.859], [3.263, 0.924, 9.851], [8.671, 6.3, 13.42], [8.993, -0.065, 12.265], [1.198, 3.883, 12.592], [6.857, 8.356, 6.787], [5.168, 8.287, 10.534], [3.048, 7.345, 11.826], [9.392, 3.509, 9.043], [7.215, 6.729, 9.915], [1.055, 6.288, 7.353], [4.71, 7.237, 11.71], [1.168, 4.394, 14.132], [1.317, 7.613, 8.243], [10.438, 10.045, 15.58], [0.813, 2.128, 5.512], [0.616, 7.753, 12.225], [2.126, 0.716, 7.405], [2.982, 6.949, 17.234], [1.316, 1.326, 11.786], [6.137, 9.443, 5.791], [7.904, 1.501, 10.223], [1.398, 7.104, 9.753], [2.51, 0.353, 11.201], [9.515, 2.98, 11.536], [5.246, 7.799, 13.08], [5.452, 5.758, 6.914], [7.776, 0.199, 11.21], [3.242, 7.932, 6.123], [4.287, 6.706, 6.307], [6.515, 0.335, 12.177], [4.372, 2.923, 6.316], [5.309, 5.519, 8.521], [0.657, 2.785, 11.526], [7.426, 9.081, 14.264], [4.95, 1.66, 16.777], [8.49, 5.681, 18.234], [3.203, 3.282, 21.692], [4.954, 4.696, 22.178], [3.221, 2.8, 16.559], [8.388, 0.165, 18.09], [4.953, 9.943, 22.191], [6.708, 5.808, 21.898], [6.689, 8.21, 19.572], [10.202, 3.278, 21.696], [1.453, 4.693, 22.178], [3.278, 8.302, 19.581], [6.052, 1.379, 14.491], [3.203, 0.556, 21.895], [10.236, 8.084, 19.64], [4.952, 8.569, 23.663], [1.203, 0.569, 18.492], [8.45, 3.32, 23.651], [5.099, 0.498, 18.453], [10.031, 4.322, 17.818], [10.204, 2.027, 23.28], [3.203, 8.53, 21.708], [4.95, 3.324, 23.649], [1.454, 9.941, 22.191], [6.778, 4.23, 17.822], [8.443, 7.017, 19.894], [1.362, 1.922, 20.096], [10.354, 3.21, 19.571], [4.978, 9.651, 20.065], [8.455, 4.694, 22.181], [1.453, 6.128, 23.709], [1.604, 7.157, 19.65], [4.954, 0.885, 23.708], [6.701, 3.283, 21.694], [6.701, 8.531, 21.708], [1.42, 4.478, 19.964], [8.459, 4.213, 19.957], [1.454, 0.883, 23.71], [1.456, 3.322, 23.649], [8.207, 9.681, 19.996], [3.204, 7.274, 23.287], [3.251, 4.21, 18.02], [8.459, 6.127, 23.712], [10.203, 0.55, 21.9], [6.706, 0.556, 21.898], [4.883, 7.13, 19.446], [6.944, 6.944, 17.924], [8.076, 1.807, 16.319], [4.89, 1.955, 19.906], [10.205, 5.806, 21.894], [10.202, 8.527, 21.707], [4.954, 6.129, 23.707], [6.517, 3.234, 19.614], [8.452, 9.941, 22.193], [6.704, 2.031, 23.279], [10.136, 6.869, 18.013], [3.123, 2.951, 19.68], [9.779, 1.62, 18.459], [4.692, 4.084, 15.943], [3.204, 2.032, 23.277], [6.972, 1.452, 18.793], [3.202, 5.808, 21.893], [3.162, 1.29, 18.344], [6.635, 9.518, 17.84], [6.372, 2.85, 15.768], [8.454, 0.882, 23.713], [10.205, 7.274, 23.287], [1.454, 8.569, 23.663], [6.705, 7.277, 23.289], [1.729, 9.727, 20.002], [8.449, 8.568, 23.665], [10.597, 8.79, 14.544], [8.028, 0.652, 14.193], [1.431, 5.682, 18.09], [1.338, 2.553, 17.519], [4.946, 4.45, 20.012], [10.145, 2.674, 16.226], [1.17, 10.363, 16.556], [5.025, 5.654, 17.635], [10.138, 0.954, 14.807], [7.27, 8.034, 16.06], [1.8, 5.818, 14.436], [5.145, 9.929, 13.491], [7.55, 4.046, 14.624], [3.248, 8.801, 15.09], [1.877, 7.768, 13.971], [9.097, 8.282, 12.918], [5.213, 7.471, 16.19], [3.8, 9.288, 17.725], [3.464, -0.03, 12.412], [10.175, 9.649, 18.516], [8.953, 9.717, 16.296]]}, "notes_on_the_results": {"known_limit": "Where our DFT code holds a lanthanide's 4f shell in the core, it uses pslibrary's PAW files with an added f projector. That projector was set by agreement with VASP, so a repeat in VASP isn't wholly independent. "}, "run_times": ["melt and quench of 2 cells with the learned potential PET-MAD, 64 runs (164 atoms): 2,062 to 6,628 s each on 4 vCPUs (AMD EPYC, Intel Xeon).", "r²SCAN relaxation in our DFT code, 128 runs (164 atoms): 166 to 1,168 s each on 16 vCPUs (AMD EPYC, Intel Xeon).", "HSE06 single point in our DFT code, 4 runs (164 atoms): 522 to 1,091 s each on 16 vCPUs (AMD EPYC, Intel Xeon)."]}